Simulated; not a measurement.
{"formula": "CaF2", "space_group": "Fm-3m", "property": "vacancy", "of": {"defect": "F vacancy", "charge": 0}, "method": {"name": "r²SCAN supercell, relaxed in a fixed cell", "program": "dft", "known_error": "In 25 pure metals the vacancy's energy was 0.3 eV from the measured one on average and up to 1.1 eV off, and five vacancies other than O's in compounds with a gap were 0.2 to 1.1 eV too low; no alloy or metallic compound was checked, and of magnetic compounds only two oxides, whose O vacancies were 0.3 and 0.9 eV too high."}, "notes": ["It is in a supercell of 60 atoms that repeats every 10.2 Å.", "In the compound the chemical potential of F is at most its element's, and wherever it is lower, the vacancy costs less by as much.", "Only the neutral defect was calculated, though in a crystal with a gap a charged one may cost less.", "The remaining notes are on the crystal's structure and ground state.", "The gap of a halide in r²SCAN is typically 25 to 35% too narrow, by our tests."], "caution": "The crystal's structure or ground state is in some doubt; see the notes after the results.", "values": {"formation_energy_with_its_atom_put_in_its_element_eV": 7.03, "the_same_with_no_atom_moved_eV": 7.04, "element_as": "F₂ molecules", "change_of_net_moment_muB": 1.0}, "structure": {"cell": {"a": 5.439}, "sites": [["Ca", "4a", 0, 0, 0], ["F", "8c", 0.25, 0.25, 0.25]], "relaxed_in": "r²SCAN", "starting_structure": "a measured one from the Crystallography Open Database"}, "ground_state": {"method": "r²SCAN", "program": "dft", "energy_above_hull_meV_per_atom": 0, "magnetic_order": "none"}, "notes_on_the_results": {"notes": ["Relaxing moves the nearest atoms: 4 Ca by 0.03 Å outwards on average; 6 F by 0.02 Å inwards on average.", "The crystal's gap in r²SCAN is 8.03 eV, and the vacancy leaves 1.0 electrons in it, about 6.0 eV above the valence band, and 1.0 empty states in it, about 7.5 eV above the valence band.", "A learned potential (PET-OMat) gave DFT its first guess, and found no other low minimum by pushing the atoms around this vacancy.", "The remaining notes are on the crystal's structure and ground state.", "Only estimates put some other structures of this formula higher, so one may still be lower. They rest partly on a stored DFT result in the DFT code's r²SCAN+rVV10, shifted by a fit to the scale of the DFT code's r²SCAN, and partly on a structure that a learned potential relaxed, and DFT didn't."]}, "run_times": {"this_property": ["The learned potential PET-OMat, relaxations of a supercell with a vacancy (59 atoms, 1 defect position): 38 s on 16 vCPUs (AMD EPYC).", "r²SCAN relaxation in a fixed cell, 3 runs (2×2×2 k-mesh): from 37 s (60 atoms, 3 steps) to 1.7 min (59 atoms, spin-polarised, 3 steps) on 16 vCPUs, summing to 3.7 min.", "r²SCAN single point, 4 runs (59 atoms, spin-polarised): from 30 s (2×2×2 k-mesh) to 80 s (3×3×3 k-mesh) on 16 vCPUs, summing to 3.1 min.", "r²SCAN single point, 2 runs (3 atoms): 1 s (160 k-points) and 3 s (540 k-points) on 4 vCPUs (Intel Xeon).", "Together these used 2.0 vCPU-hours.", "Its runs, timed or not, include those on the perfect crystal, but not any shared ones behind its element's energy."]}}